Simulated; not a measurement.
{"formula": "Y2Ru3Ge5", "space_group": "Ibam", "property": "Seebeck coefficient against doping and temperature", "of": {"carriers": "holes"}, "method": {"name": "Boltzmann equation at a constant relaxation time, on HSE06's bands with spin–orbit coupling, as our own script fitted them to its levels and r²SCAN's", "program": "The DFT code and BoltzTraP2 26.3.1", "known_error": "In our tests on five undoped semimetals at 300 K, it had the wrong sign in two, and missed the measured coefficients by 8 to 79 μV/K, while it gave another, Fe₂VAl, a false gap of about 1 eV. In later tests with the DFT code on ScAs and WSi₂, whose bands overlap by over 1 eV, it had the right signs, and missed their small coefficients by up to 7 μV/K. Our only test on a doped crystal whose bands overlap by over 0.1 eV in r²SCAN was Cu₃SbSe₄, which is really a semiconductor, and there it missed measured coefficients by up to 370 μV/K."}, "notes": ["BoltzTraP2 interpolated the bands from 705 k-points that symmetry leaves distinct, and misses further points near the edges by about 7 meV.", "Each mass is that of one parabolic band with as many holes and the same conductivity or Seebeck coefficient. Those are of the holes alone, and count the undoped crystal's own among them.", "The values without an axis are for grains of all orientations side by side.", "While one sign of carrier conducts, the coefficient depends on how the relaxation time changes with energy, and not on its length. The second set of values has scattering in proportion to the density of states, which in doped crystals missed measurements by more, nearly always falling short, and sometimes had the wrong sign. Among undoped semimetals it had the measured sign in CoSi, NbP, NbAs, TaAs and ScAs, but on r²SCAN's bands not in Fe₂VAl.", "Doping only moves the Fermi level in the static crystal's bands, which is crude at 10²¹ per cm³. Phonon drag and polarons are left out, and whether the crystal can be so doped or so heated isn't calculated."], "caution": "Some of these results are doubtful; see the notes after them.", "values": {"net_doping_per_cm3": [1e+18, 1e+19, 1e+20, 1e+21], "seebeck_coefficient_microvolt_per_K": {"300 K": [-1, 0, 19, 24], "600 K": [8, 9, 17, 37], "900 K": [13, 13, 17, 34]}, "seebeck_coefficient_with_scattering_by_density_of_states_microvolt_per_K": {"300 K": [-2, -3, -9, 6], "600 K": [1, 1, 0, -5], "900 K": [4, 4, 3, -9]}, "seebeck_coefficient_by_axis_microvolt_per_K": {"a": {"300 K": [-16, -13, 19, 18], "600 K": [-1, 0, 9, 36], "900 K": [9, 10, 14, 37]}, "b": {"300 K": [-15, -13, 4, 44], "600 K": [1, 2, 13, 67], "900 K": [14, 15, 22, 65]}, "c": {"300 K": [7, 8, 20, 24], "600 K": [14, 15, 21, 33], "900 K": [15, 15, 18, 27]}}, "conductivity_over_relaxation_time_1e18_per_ohm_m_s": {"300 K": [42, 42, 43, 81], "600 K": [53, 53, 54, 75], "900 K": [60, 60, 61, 73]}, "conductivity_over_relaxation_time_by_axis_1e18_per_ohm_m_s": {"a": {"300 K": [35, 35, 35, 74], "600 K": [48, 48, 49, 67], "900 K": [56, 56, 56, 66]}, "b": {"300 K": [10, 9.9, 9.7, 19], "600 K": [13, 13, 13, 20], "900 K": [16, 16, 16, 21]}, "c": {"300 K": [81, 81, 84, 150], "600 K": [97, 97, 99, 140], "900 K": [110, 110, 110, 130]}}, "undoped_seebeck_coefficient_microvolt_per_K": {"300 K": -2, "600 K": 8, "900 K": 13}, "undoped_seebeck_coefficient_with_scattering_by_density_of_states_microvolt_per_K": {"300 K": -2, "600 K": 1, "900 K": 4}, "undoped_seebeck_coefficient_by_axis_microvolt_per_K": {"a": {"300 K": -16, "600 K": -1, "900 K": 9}, "b": {"300 K": -15, "600 K": 1, "900 K": 14}, "c": {"300 K": 6, "600 K": 14, "900 K": 15}}, "undoped_conductivity_over_relaxation_time_1e18_per_ohm_m_s": {"300 K": 42, "600 K": 53, "900 K": 60}, "undoped_conductivity_over_relaxation_time_by_axis_1e18_per_ohm_m_s": {"a": {"300 K": 35, "600 K": 48, "900 K": 56}, "b": {"300 K": 10, "600 K": 13, "900 K": 16}, "c": {"300 K": 81, "600 K": 97, "900 K": 110}}, "undoped_carriers_of_each_sign_per_cm3": {"300 K": 1.4e+20, "600 K": 2.6e+20, "900 K": 4.1e+20}, "fermi_level_below_the_valence_band_top_eV": {"300 K": [0.21, 0.21, 0.23, 0.35], "600 K": [0.21, 0.21, 0.22, 0.34], "900 K": [0.21, 0.21, 0.22, 0.33]}, "conductivity_mass_in_electron_masses": {"300 K": [0.17, 0.17, 0.19, 0.35], "600 K": [0.25, 0.25, 0.26, 0.41], "900 K": [0.35, 0.35, 0.36, 0.5]}, "seebeck_mass_in_electron_masses": {"300 K": [0.81, 0.83, 0.99, 0.91], "600 K": [0.95, 0.95, 0.99, 0.94], "900 K": [0.96, 0.96, 0.97, 0.9]}, "highest_power_factor_over_relaxation_time_1e10_W_per_m_K2_s": {"300 K": 11, "600 K": 11, "900 K": 8.2}, "doping_at_that_power_factor_per_cm3": {"300 K": 5e+20, "600 K": 7e+20, "900 K": 1e+21}, "seebeck_coefficient_at_that_power_factor_microvolt_per_K": {"300 K": 42, "600 K": 41, "900 K": 34}, "overlap_of_these_bands_eV": 0.35}, "structure": {"cell": {"a": 9.82, "b": 12.41, "c": 5.753}, "sites": [["Y", "8j", 0.2311, 0.3613, 0], ["Ru", "4a", 0, 0, 0.25], ["Ru", "8j", 0.0923, 0.6469, 0], ["Ge", "4b", 0.5, 0, 0.25], ["Ge", "8g", 0, 0.208, 0.25], ["Ge", "8j", 0.1741, 0.0889, 0]], "relaxed_in": "r²SCAN", "starting_structure": "a calculated one from the Materials Project"}, "ground_state": {"method": "r²SCAN", "program": "dft", "energy_above_hull_meV_per_atom": 0, "magnetic_order": "none"}, "notes_on_the_results": {"notes": ["The bands are r²SCAN's, corrected by a fit to HSE06's own levels at 60 k-points. Near the edges the fit misses a point that is left out of it by about 16 meV, on average.", "The bands have an overlap of 0.35 eV, against an overlap of 0.34 eV in r²SCAN with spin–orbit coupling. A narrow gap or an overlap can change much with the method, and these results with it. HSE06 was made self-consistent on a thin k-mesh, which can widen a narrow gap by about 0.05 eV.", "Within 0.3 eV of their top, the valence bands have maxima at a point near k = (0, 1, 0.33) (2 valleys), at a point near k = (0.29, 0, 0.51) (4 valleys, 0.21 eV lower) and at a point near k = (0.68, 0, 0.35) (3 valleys, 0.29 eV lower). Here k is in the reciprocal axes of the conventional cell. Near the valence band's top the fit misses one of HSE06's own levels by 36 meV, so a valley there may be only the fit's, and the holes' masses and coefficients may be well off. Valleys with a barrier of under 15 meV between them count as one.", "If the real crystal has a gap, even HSE06 may leave it too narrow or closed, since the structure was relaxed without one, which can move the bonds that set it.", "The undoped crystal's own electrons and holes change the coefficient by 10 μV/K or more up to 10²⁰ per cm³ at 300 K, up to 10²¹ at 600 K and up to 10²¹ at 900 K, and the second set's often at heavier doping and lower temperature too. Those values, of which some even have their sign reversed, hang on the overlap, and on giving electrons and holes the same relaxation time.", "The undoped values hang on the overlap, and the coefficient above all on the assumption that electrons and holes have the same relaxation time.", "The highest power factor is sought among the dopings of 10¹⁷ to 10²¹ per cm³ that give the coefficient the carriers' own sign, and leave the Fermi level within 0.5 eV of the overlap. At 900 K it is still rising at one of those limits. At 300, 600 and 900 K its coefficient is under 100 μV/K in size, so the carriers' own conduction of heat would leave a poor thermoelectric.", "The remaining notes are on the crystal's structure and ground state.", "Learned potentials relaxed some other structures of this formula and put them higher, and DFT didn't calculate them, so one may still be lower."]}, "run_times": {"this_property": ["r²SCAN+SOC single point with band energies, 19 runs (20 atoms, 192 k-points): from 75 s (bands at 4 k-points) to 4.3 min (bands at 49 k-points) on 16 vCPUs, summing to 41 min.", "Gaussian-process model of a hybrid's correction to the bands, 5 runs: 2 to 5 s each on 4 vCPUs (AMD EPYC), summing to 18 s.", "HSE06+SOC single point with band energies, 9 runs (20 atoms, 16 k-points, bands at 6 k-points, light settings): 2.0 to 3.0 min each on 32 vCPUs (Intel Xeon), summing to 23 min.", "BoltzTraP2, band interpolation and Boltzmann transport (20 atoms, 13 bands, 705 irreducible k-points): 18 s on 4 vCPUs (AMD EPYC).", "BoltzTraP2, band interpolation and search for valleys (20 atoms, 13 bands, 705 irreducible k-points): 14 s on 4 vCPUs (AMD EPYC).", "Together these used 23 vCPU-hours."]}}